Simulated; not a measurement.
{"formula": "Cs3UCl7", "space_group": "Cm", "property": "refractive index and optical absorption", "method": {"name": "r²SCAN+U by independent particles, moved to HSE06's gap, without excitons, local fields, phonons or spin–orbit coupling", "program": "dft", "known_error": "We have no test on magnets, and in our tests on 54 other crystals with direct gaps over 1.2 eV, it missed the refractive index measured below the gap by 3% on average."}, "notes": ["In a magnet one shift for all transitions is crude, and those within an ion's own shell, which colour many such crystals, are missing. Its magnetic order, with its orbitals, has less symmetry than the given structure, and so adds to any difference between polarisations. Domains, or warmth, would average that part out. With uranium, spin–orbit coupling could lower the edge by anything from almost nothing to about 1.2 eV, and no value from this spectrum is corrected for that. If p, d or f levels of uranium form a band edge, spin–orbit coupling mixes them, which can brighten a weak or forbidden transition, though not one that parity forbids, and can shrink the spread between polarisations. r²SCAN+U misplaces the f levels of uranium, so the transitions from or to them are unreliable.", "Spin–orbit coupling, which is left out, splits a partly filled f shell, and may change the gap and this spectrum markedly.", "The onsets share the error of HSE06's gap. We have no test on such magnets, and in our tests on four magnetic dioxides of actinides HSE06 missed the measured gap by 0.3 eV on average.", "Coordinates of k are in the reciprocal axes of the conventional cell.", "The remaining notes are on the crystal's structure and ground state.", "The ground state's moments on uranium are the spins alone, without the orbital moments that spin–orbit coupling brings. The real moments on uranium, and their order, may be quite different, or they may vanish.", "In our tests on UO₂, CeO₂ and CeF₃, the gap in r²SCAN+U was about 1 to 3 eV too narrow (against the measured gaps in Chen and Kaltsoyannis, J. Phys. Chem. C 126, 11426, 2022; Lukens et al., Chemical Science, 2023; and Itoh et al., Journal of Luminescence, 2009).", "With spin–orbit coupling a gap in r²SCAN+U is usually too narrow, so it needn't be nearer the real one than the gap without.", "r²SCAN+U can choose the wrong magnetic order, or give one to a crystal that really has none."], "caution": "The crystal's structure or ground state is in some doubt; see the notes after the results.", "values": {"refractive_index_at_long_wavelengths": 1.62, "electronic_permittivity": 2.64, "refractive_index_at_589_nm": 1.65, "refractive_index_at_589_nm_by_polarisation": {"at 10° from a": 1.64, "at 47° from c": 1.65, "nearly perpendicular to the ac plane": 1.66}, "birefringence_at_long_wavelengths": 0.015, "birefringence_at_589_nm": 0.02, "abbe_number": 35, "onset_of_direct_absorption_at_1_per_μm_eV": 3.95, "onset_above_band_gap_eV": 0.72, "onset_of_direct_absorption_at_10_per_μm_eV": 5.34, "direct_absorption_at_589_nm_per_μm": 0, "efficiency_of_an_ideal_solar_cell_0.5_μm_thick_by_direct_absorption_percent": 0.4}, "structure": {"cell": {"a": 11.64, "b": 10.56, "c": 8.792, "beta": 128.38}, "sites": [["Cs", "2a", 0, 0, 0], ["Cs", "4b", 0.015, 0.2731, 0.5866], ["U", "2a", 0.5573, 0, 0.137], ["Cl", "2a", 0.375, 0, 0.2242], ["Cl", "2a", 0.7097, 0, 1.0049], ["Cl", "2a", 0.8376, 0, 0.5066], ["Cl", "4b", 0.1225, 0.2607, 0.2932], ["Cl", "4b", 0.375, 0.1597, 0.836]], "relaxed_in": "r²SCAN+U (U = 1 eV on uranium)", "starting_structure": "a calculated one from the Alexandria database"}, "ground_state": {"method": "r²SCAN+U", "program": "dft", "energy_above_hull_meV_per_atom": 51, "magnetic_order": "ferromagnetic", "kind_of_order_is_decided_in_this_method": false}, "notes_on_the_results": {"notes": ["Every transition is moved up by 1.47 eV, which makes the least direct gap 3.24 eV, as in HSE06. That is also its band gap, to within 0.02 eV.", "The transition across r²SCAN+U's least direct gap, at the zone-boundary point k = (0.5, 0.5, −0.5), is forbidden or nearly so: its Kane energy 2|p|²/m is under 0.01 eV. No transition at that point up to 3.0 eV higher has a mean Kane energy of 1 eV.", "Direct absorption that is under 1 per μm, but can still matter in a thick piece, begins at the least direct gap of 3.24 eV.", "Some polarisation reaches 1 per μm at 3.93 eV, and at 4.49 eV all of them do, a spread of 0.56 eV. The first polarisation lies at 42° from c and the last at 14° from a, 83° apart.", "Up to 10 eV, the mean ε₂, smoothed by 0.1 eV, has peaks of 0.25 at 4.2 eV, 0.61 at 5.4 eV, 1.1 at 6.0 eV and 1.8 at 8.3 eV.", "The remaining notes are on the crystal's structure and ground state.", "The magnetic order is undecided, since the lowest states are too close to rank with confidence. The spins lie 7.8 Å or more apart and hardly couple, so they would be paramagnetic at all but the lowest temperatures.", "An order of the f orbitals strains the crystal by up to 0.4% and shifts atoms by up to 0.03 Å, which is averaged out in the structure that is given."]}, "run_times": {"this_property": ["HSE06 single point with band energies, 2 runs (11 atoms, 3×3×3 k-mesh, bands at 7 k-points, spin-polarised): 9.4 to 19 min each on 32 vCPUs (Intel Xeon).", "PBEsol+U single point, 2 runs (11 atoms, 8 k-points, spin-polarised): 26 to 88 s each on 4 vCPUs (Intel Xeon).", "PBEsol+U search for the lowest filling of the orbitals (11 atoms, 8 k-points, spin-polarised, light settings): 1.7 min on 4 vCPUs (Intel Xeon).", "r²SCAN+U single point with independent-particle optics, 2 runs (11 atoms, 120 k-points, spin-polarised): 5.0 min (1 k-point for the optics, 36 empty bands) and 32 min (84 empty bands, k·p interpolation between the k-points) on 16 vCPUs (Intel Xeon).", "Together these used 25 vCPU-hours."]}}